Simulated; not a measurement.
{"formula": "Sc3RuZn2", "space_group": "Cmmm", "property": "Bader charges", "method": {"name": "r²SCAN, with Bader's analysis of the density", "program": "our DFT code", "known_error": "In our tests on over 100 crystals, our DFT code's and VASP's mean charges of an element differed by 0.01 e in the median, and by about 0.3 e at most, in perchlorates, where our DFT code's match a calculation with all the electrons."}, "notes": ["A Bader charge is not an oxidation state: in a salt it's usually smaller, and in an alloy it also counts how the atoms share the space.", "Our own script averages the atoms' charges, and gives any maximum of the density on a bond between two like atoms of a non-metal or metalloid to those atoms.", "Electrons between the atoms, as in an electride, count as an atom's unless the density has a maximum there."], "values": {"mean_charges_e": {"Sc": 1.48, "Ru": -2.01, "Zn": -1.21}, "mean_basin_volumes_Å3": {"Sc": 11.4, "Ru": 26.6, "Zn": 22.8}}, "structure": {"cell": {"a": 4.664, "b": 13.89, "c": 3.284}, "sites": [["Sc", "2a", 0, 0, 0], ["Sc", "4i", 0, 0.343, 0], ["Ru", "2c", 0.5, 0, 0.5], ["Zn", "4j", 0, 0.1685, 0.5]], "relaxed_in": "r²SCAN", "starting_structure": "a calculated one from the Alexandria database"}, "ground_state": {"method": "r²SCAN", "program": "our DFT code", "energy_above_hull_meV_per_atom": 1, "magnetic_order": "none"}, "run_times": {"this_property": ["Our DFT code, r²SCAN single point with Bader charges (6 atoms, 864 k-points): 28 s on 4 vCPUs (AMD EPYC)."]}}